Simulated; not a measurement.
{"formula": "Y4MgS7", "space_group": "Cm", "property": "effective masses", "method": {"name": "r²SCAN without spin–orbit coupling or phonons, as the bare bands' conductivity masses, averaged over each edge's carriers at 300 K", "program": "The DFT code and BoltzTraP2 26.3.1", "known_error": "In our tests against HSE06 with spin–orbit coupling, r²SCAN's mean masses were 8% off for the electrons of 12 semiconductors and 13% off for the holes of nine, which were mostly too light."}, "notes": ["A carrier's mass is the harmonic mean over directions.", "The distance to the next band is the least at one k-point, among the states within 0.1 eV of the edge.", "Coordinates of k are in the reciprocal axes of the conventional cell.", "The remaining notes are on the crystal's structure and ground state.", "The gap in r²SCAN is typically 20 to 30% too narrow, by our tests."], "structure": {"cell": {"a": 12.589, "b": 3.804, "c": 11.485, "beta": 105.22}, "sites": [["Y", "2a", 0, 0, 0], ["Y", "2a", 0.1176, 0, 0.4375], ["Y", "2a", 0.307, 0, 0.2018], ["Y", "2a", 0.6929, 0, 0.7961], ["Mg", "2a", 0.89, 0, 0.5844], ["S", "2a", 0.0378, 0, 0.7831], ["S", "2a", 0.2718, 0, 0.6515], ["S", "2a", 0.3394, 0, 0.953], ["S", "2a", 0.5048, 0, 0.516], ["S", "2a", 0.6602, 0, 0.0577], ["S", "2a", 0.7479, 0, 0.366], ["S", "2a", 0.9636, 0, 0.2211]], "relaxed_in": "r²SCAN", "starting_structure": "a calculated one from the Materials Project"}, "values": {"electron_mass_mₑ": 0.64, "electron_masses_by_direction_mₑ": {"along b": 0.34, "at 3° from a": 0.69, "at 3° from the normal to the ab plane": 2.9}, "electron_density_of_states_mass_mₑ": 0.81, "effective_density_of_conduction_states_at_300_K_per_cm3": 1.8e+19, "conduction_bottom_at": "zone-boundary point k = (1, 0, 0)", "distance_to_the_next_conduction_band_eV": 0.53, "hole_mass_mₑ": 0.77, "hole_masses_by_direction_mₑ": {"at 2° from the normal to the ab plane": 0.35, "at 2° from a": 1.5, "along b": 2.3}, "hole_density_of_states_mass_mₑ": 1.0, "effective_density_of_valence_states_at_300_K_per_cm3": 2.6e+19, "valence_top_at": "Γ", "distance_to_the_next_valence_band_eV": 0.3}, "ground_state": {"method": "r²SCAN", "program": "dft", "energy_above_hull_meV_per_atom": 24, "magnetic_order": "none"}, "run_times": {"this_property": ["r²SCAN single point with band energies, 6 runs (12 atoms, 36 k-points): from 11 s (bands at 64 k-points) to 32 s (bands at 261 k-points) on 16 vCPUs (AMD EPYC), summing to 2.0 min.", "BoltzTraP2, band interpolation and Boltzmann transport (12 atoms, 4 bands, 622 irreducible k-points): 45 s on 4 vCPUs (AMD EPYC).", "Together these used 36 vCPU-minutes."]}}